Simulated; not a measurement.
{"formula": "Eu", "space_group": "Im-3m", "property": "formation and cohesive energy", "units": {"cohesive energy": "eV per atom"}, "notes": ["The measured volume is a single paper's, mostly at room temperature, and other papers' can differ from it by 1 or 2%.", "These energies are for 0 K, without zero-point motion, and without spin–orbit coupling unless their method names it.", "The starting structure is a measured one from the Crystallography Open Database, with 1 atom in the primitive cell.", "Each ground state has the lowest of a few collinear magnetic orders, which needn't be the real crystal's.", "A method without structure_from relaxed the crystal itself. Its time sums all of its runs on this crystal, with any search of magnetic orders. A method with structure_from starts from that ground state, whose runs its time leaves out, and so does one with relaxed_again_from, which then relaxes the crystal by its own method. Runs on elements and free atoms, which many crystals share, are mostly left out too. Machines differ, so like runs' times can differ severalfold. K-points are counted before symmetry."], "calculated": {"meta-GGAs": [{"method": "r²SCAN", "program": "our DFT code", "values": {"cohesive energy": 2.18}, "volume_above_measured_percent": -8.2, "magnetic_order": "antiferromagnetic", "vCPU_hours": 1.7, "longest_run": "Our DFT code, r²SCAN relaxation (4 atoms, 1,440 k-points, spin-polarised, 6 steps): 79 s on 16 vCPUs (AMD EPYC)", "notes_on_the_results": {"notes": ["Its relaxed structure has space group Cmme."]}}, {"method": "r²SCAN", "program": "VASP 6.6.1", "values": {"cohesive energy": 2.24}, "volume_above_measured_percent": -9.7, "magnetic_order": "antiferromagnetic", "notes_on_the_results": {"notes": ["Its relaxed structure has space group Cmme."]}}, {"method": "r²SCAN+rVV10", "program": "our DFT code", "values": {"cohesive energy": 2.4}, "volume_above_measured_percent": -11.5, "magnetic_order": "antiferromagnetic", "vCPU_hours": 2.4, "longest_run": "Our DFT code, r²SCAN+rVV10 relaxation (4 atoms, 1,440 k-points, spin-polarised, 7 steps): 4.0 min on 16 vCPUs (Intel Xeon)", "notes_on_the_results": {"notes": ["Its relaxed structure has space group Cmme."]}}]}, "without_a_value": [{"methods": ["SCAN in VASP"], "why": "Our set-up doesn't run it."}, {"methods": ["revTPSS in VASP"], "why": "Our set-up doesn't run it."}, {"methods": ["MS2 in VASP"], "why": "Our set-up doesn't run it."}, {"methods": ["OFR2 in VASP"], "why": "Our set-up doesn't run it."}]}